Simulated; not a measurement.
{"formula": "Zr3MoMn8", "space_group": "P1", "property": "relaxed structure and formation energy", "method": {"name": "r²SCAN", "program": "dft", "known_error": "On magnetic metals in our tests, it missed measured formation enthalpies by 0.08 eV per atom and volumes by 2% on average. Its competing phases and elements may have used any of our builds. Put on one zero, their energies agreed within 0.13 meV per atom in nine of ten, but about one magnetic run in fifty ended in another state."}, "notes": ["A learned potential took the relaxation's first steps, and DFT finished it. No distortion of lower symmetry was looked for, except any that an order of spins or orbitals brings, so the crystal may be unstable against one.", "The hull is built from a list of measured and predicted phases of these elements, in the same method. Most of those were relaxed by a learned potential and then loosely by DFT, which in a few left the potential's cell as it was.", "In our tests the cohesive energies of 22 transition metals missed by 0.4 eV per atom on average, and a compound carries its elements' errors in proportion.", "The states at the Fermi level are averaged over about 0.1 eV.", "A label such as Zr1 counts that element's sites, in the structure's order.", "The formation energy is relative to ω-Zr (lower in r²SCAN than its usual form), bcc Mo and antiferromagnetic δ-Mn (lower in r²SCAN than its usual form).", "Our list of phases has no other structure of this formula, so none was compared.", "A non-collinear magnetic order, of which none was calculated, may be lower.", "r²SCAN can give a metal moments that are too large, or that the real one lacks, and can choose the wrong order.", "r²SCAN's large moments on Mn made several metals' volumes over 5% too large in our tests."], "caution": "Some of these results are doubtful; see the notes after them.", "values": {"formation_energy_eV_per_atom": -0.055, "energy_above_hull_meV_per_atom": 73, "cohesive_energy_eV_per_atom": 4.1, "band_gap_eV": 0.0, "states_at_fermi_level_per_eV_per_atom": 0.87, "unenhanced_sommerfeld_coefficient_mJ_per_K2_per_mol_of_atoms": 2.05, "density_g_per_cm3": 7.04, "volume_Å3_per_atom": 15.91, "magnetic_order": "ferrimagnetic", "kind_of_order_is_decided_in_this_method": false, "net_moment_μB_per_formula_unit": 4.92, "dimensions_of_bonding": 3, "is_polar": true, "nearest_neighbours_Å": {"Mn–Mn": 2.47, "Mo–Mn": 2.83, "Zr–Mn": 2.88}, "neighbours": {"Zr1": "12 Mn at 2.88 to 3.08 Å, 3 Mo (1 at 3.08, 1 at 3.11 and 1 at 3.16 Å) and 1 Zr at 3.19 Å", "Zr2": "12 Mn at 2.93 to 3.14 Å and 4 Zr at 3.15 to 3.22 Å", "Zr3": "12 Mn at 2.89 to 3.22 Å, 1 Mo at 3.08 Å and 3 Zr (1 at 3.15, 1 at 3.16 and 1 at 3.22 Å)", "Mo": "12 Mn at 2.83 to 3.08 Å and 4 Zr (2 at 3.08, 1 at 3.11 and 1 at 3.16 Å)", "Mn1, Mn5 and Mn6": "6 Mn at 2.48 to 2.67 Å, 5 Zr at 2.90 to 3.22 Å and 1 Mo at 2.83 to 3.00 Å [icosahedron]", "Mn2, Mn3 and Mn7": "6 Mn at 2.47 to 2.68 Å, 2 Mo at 2.88 to 3.08 Å and 4 Zr at 2.88 to 3.14 Å [icosahedron]", "Mn4": "6 Mn at 2.47 to 2.61 Å, 3 Mo (1 at 2.91, 1 at 3.02 and 1 at 3.07 Å) and 3 Zr (1 at 2.98, 1 at 3.00 and 1 at 3.01 Å) [icosahedron]", "Mn8": "6 Mn at 2.51 to 2.68 Å and 6 Zr at 2.99 to 3.04 Å [icosahedron]"}, "lowest_mixture_of_other_formulas": [{"formula": "ZrMn2", "space_group": "P6_3/mmc", "share_of_atoms": 0.75, "formation_energy_eV_per_atom": -0.171, "structure_is_from": "the Materials Project"}, {"formula": "Mn", "share_of_atoms": 0.167}, {"formula": "Mo", "share_of_atoms": 0.083}], "energy_above_that_mixture_meV_per_atom": 73}, "structure": {"cell": {"a": 5.087, "b": 5.128, "c": 8.884, "alpha": 73.57, "beta": 73.64, "gamma": 60.67}, "sites": [["Zr", "1a", 0, 0, 0], ["Zr", "1a", 0.1182, 0.1292, 0.6206], ["Zr", "1a", 0.503, 0.5024, 0.4822], ["Mo", "1a", 0.6203, 0.6214, 0.1159], ["Mn", "1a", 0.0693, 0.5768, 0.8162], ["Mn", "1a", 0.0861, 0.5538, 0.2992], ["Mn", "1a", 0.0941, 0.0522, 0.2953], ["Mn", "1a", 0.3118, 0.3187, 0.0569], ["Mn", "1a", 0.5694, 0.077, 0.813], ["Mn", "1a", 0.5764, 0.5827, 0.8128], ["Mn", "1a", 0.592, 0.0479, 0.3018], ["Mn", "1a", 0.8094, 0.8133, 0.5553]], "relaxed_in": "r²SCAN", "before_relaxation": {"source": "a calculated one from the Alexandria database", "space_group": "R3m", "cell": {"a": 4.914, "c": 24.123}, "sites": [["Zr", "3a", 0, 0, 0], ["Zr", "3a", 0, 0, 0.1264], ["Zr", "3a", 0, 0, 0.5032], ["Mo", "3a", 0, 0, 0.6265], ["Mn", "3a", 0, 0, 0.3137], ["Mn", "3a", 0, 0, 0.8141], ["Mn", "9b", 0.1659, 0.8341, 0.8992], ["Mn", "9b", 0.1675, 0.8325, 0.3955]]}}, "notes_on_the_results": {"notes": ["The crystal's relaxation began in space group R3m with 12 atoms in the primitive cell, and didn't keep that symmetry.", "The magnetic order is undecided, since the lowest states are too close to rank with confidence.", "Against the structure on which the magnetic orders were first compared, the lowest one's relaxation strains the crystal by up to 2.2% and shifts atoms by up to 0.12 Å."]}, "run_times": {"relaxation_and_ground_state": ["The learned potential PET-OMat, first guess at the structure, which DFT may not use (12 atoms): 13 s on 4 vCPUs (AMD EPYC).", "r²SCAN single point (12 atoms, 64 k-points, spin-polarised): 65 s on 4 vCPUs (AMD EPYC).", "r²SCAN relaxation, 10 runs (spin-polarised): from 21 s (12 atoms, 196 k-points, 4 steps) to 2.1 min (24 atoms, 120 k-points, 6 steps) on 16 vCPUs (AMD EPYC), summing to 11 min.", "r²SCAN single point, 9 runs (12 atoms, 256 k-points, spin-polarised, light settings): 35 to 44 s each on 4 vCPUs (AMD EPYC), summing to 5.7 min.", "r²SCAN single point, 52 runs (spin-polarised): from 18 s (12 atoms, 256 k-points, light settings) to 3.4 min (24 atoms, 250 k-points) on 16 vCPUs, summing to 30 min.", "r²SCAN single point with band energies, 2 runs (12 atoms, 500 k-points, spin-polarised): 1.9 min (bands at 298 k-points) and 2.0 min (bands at 297 k-points) on 16 vCPUs (AMD EPYC).", "Together these used 13 vCPU-hours."]}}